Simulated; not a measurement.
{"formula": "Co2Ge3", "space_group": "C2/c", "property": "orbital make-up of the electronic states", "method": {"name": "r²SCAN, with Löwdin's projections of the states", "program": "our DFT code", "known_error": "In our tests on 61 crystals, our DFT code and VASP agreed within 0.05 eV on a centre and 1 point on a share nine times in ten, but another choice of orbitals often changes a share by 10 to 60% of itself, and typically moves a centre by 0.1 eV, or by 0.3 for an early metal's d and 0.7 for a metal's p."}, "notes": ["Our DFT code projects the states on free atoms' orbitals, made orthogonal by Löwdin's method, and our own script averages over energy, so counts and shares are approximate.", "A shell's centre is the mean energy of the middle 80% of its filled states, over all its element's atoms, and its marks are the means around their 10% and 90% points. Its count includes its share of the bonds, so a formally empty shell has one too.", "Energies are from the Fermi level, and states are counted down to −12 eV, or −17 for Ge 4s and Ge 4p. A shell may have gaps between its marks, so its centre is a mean and needn't be a level. Weight in a distant band can pull a mark far out, and the centre too.", "Densities of states are of both spins, and are converged to about 5%, except beside narrow peaks and in dips. Those at the Fermi level are averaged over about 0.1 eV, so beside a steep edge they take in its tail.", "The rest of the states lies in shells that aren't named, such as most elements' outer s, or in no orbital, as between the atoms. Most metals' empty p shells aren't projected on, so their neighbours' counts and shares take in part of that weight.", "The remaining notes are on the crystal's structure and ground state.", "r²SCAN puts the magnetic metals Cr, Fe and Co too low in energy beside many of their compounds, so one that has been made can seem unstable, most of all where that element is among its competing phases."], "caution": "The crystal's structure or ground state is in some doubt; see the notes after the results.", "structure": {"cell": {"a": 10.646, "b": 5.029, "c": 6.586, "beta": 123.82}, "sites": [["Co", "8f", 0.0666, 0.2391, 0.4964], ["Ge", "4e", 0, 0.6183, 0.25], ["Ge", "8f", 0.1856, 0.1031, 0.2807]], "relaxed_in": "r²SCAN", "starting_structure": "a calculated one from the Alexandria database"}, "values": {"filled_shells": {"Co 3d": {"electrons_per_atom": 8.0, "centre_eV": -2.14, "lower_mark_eV": -4.1, "upper_mark_eV": -1.1}, "Ge 4s": {"electrons_per_atom": 1.5, "centre_eV": -8.8, "lower_mark_eV": -11.5, "upper_mark_eV": -4.2}, "Ge 4p": {"electrons_per_atom": 2.6, "centre_eV": -3.85, "lower_mark_eV": -8.6, "upper_mark_eV": -1.2}}, "states_at_the_fermi_level_per_eV_per_atom": 0.34, "mean_states_per_eV_per_atom_in_ranges_from_the_fermi_level": {"−1.5 to 0 eV": 0.77, "−0.3 to 0 eV": 0.25, "0 to 0.3 eV": 0.48, "0 to 1.5 eV": 0.45}, "shares_at_the_fermi_level_percent": {"Co 3d": 65, "Ge 4p": 27, "Ge 4s": 5, "the rest": 3}, "states_at_the_fermi_level_per_eV_per_atom_of_its_element": {"Co 3d": 0.56, "Ge 4s": 0.027, "Ge 4p": 0.16}}, "ground_state": {"method": "r²SCAN", "program": "our DFT code", "energy_above_hull_meV_per_atom": 99, "magnetic_order": "ferromagnetic", "kind_of_order_is_decided_in_this_method": false}, "notes_on_the_results": {"notes": ["Within 1.5 eV of the Fermi level the density of states, per eV and atom and averaged over about 0.1 eV, is highest (1.82) at −1.45 eV. Within 1.5 eV of the Fermi level it is lowest (0.20) at −0.25 eV.", "The remaining notes are on the crystal's structure and ground state.", "The magnetic order is undecided, since the lowest states are too close to rank with confidence. DFT often gives a metal weak moments that the real one lacks, so this one's may not be real."]}, "run_times": {"this_property": ["Our DFT code, r²SCAN single point with density of states (10 atoms, 9×9×9 k-mesh, 17×17×17 k-mesh for the density of states, spin-polarised): 3.3 min on 16 vCPUs (AMD EPYC)."]}}